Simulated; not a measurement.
{"formula": "CuGaO2", "space_group": "R-3m", "property": "barrier to an ion's migration", "of": {"ion": "Cu", "charge": 1, "mechanism": "vacancy", "path": "the easiest"}, "method": {"name": "r²SCAN in a supercell, on paths from nudged elastic bands in the learned potential PET-MAD", "program": "The DFT code, with UPET 0.3.1 and ASE 3.30 for the paths"}, "notes": ["The barrier is the least energy, above the lowest form of one isolated vacancy, at which the hops that were found join into an endless path. The energy to make the vacancy, its binding to other defects, and zero-point motion are left out.", "The supercell has 64 atoms and repeats every 8.9 Å, with the crystal's lattice held. The vacancy is made by removing Cu⁺, against a uniform background charge, so no polaron goes with it.", "The potential's own values and the size corrections come from structures that the learned potential PET-MAD relaxed and DFT didn't. The potential was trained on r²SCAN, and has no notion of charge.", "Each energy has its own size correction, for the strain between the defect and its periodic copies, which the potential finds in a cell of 256 atoms.", "Fixed settings of the search for hops, unless a run says otherwise: BFGS relaxes the defect's forms to 0.015 eV/Å or for 150 steps, whichever comes first. A band starts with 5 to 9 images between its ends, and has springs of 1 eV/Å² and the improved tangent. FIRE moves it to 0.3 eV/Å or for 25 steps, and then, with its top image climbing and looser limits for the others, to 0.04 eV/Å or for 80 steps. A band that passes a resting place is split there. A top image that hasn't settled is then moved on its own, by BFGS. A hop is given up if its ends relax to other places, if over 0.12 eV/Å is left on its top image, or if an atom jumps over 2.2 Å between images. In a larger cell BFGS relaxes each form and saddle to 0.01 eV/Å or for 110 steps, with a saddle kept from moving along its band. Any band still running 120 minutes into the search is stopped, and so is any relaxation at 180 minutes.", "Fixed settings of DFT's correction of a hop: it takes up to 10 quasi-Newton steps, which start from the potential's force constants and move no atom over 0.2 Å. They end once the next is predicted to change the energy by under 0.02 eV, or 0.06 after the last that is allowed, and that change is added. A saddle whose first forces reach 0.15 eV/Å (rms) is also tested by a step off it, if any step is left.", "The remaining notes are on the crystal's structure and ground state.", "r²SCAN puts Cu's and Ag's filled d levels too high, so such a compound's gap is typically 0.8 to 1.5 eV too narrow, and can close."], "caution": "Some of these results are doubtful; see the notes after them.", "values": {"barrier_eV": 0.98, "path_crosses_the_crystal": "in the ab plane", "hops_calculated_in_DFT": [{"between": "two Cu sites", "length_Å": 2.97, "direction": "along a", "saddle_above_the_lowest_form_eV": 0.98}], "neighbours_of_the_moving_ion": {"at_the_limiting_saddle": "4 O at 2.31 Å and 2 Ga at 2.97 Å", "nearest_other_atom_there": "Cu at 2.62 Å", "nearest_O_there_had_they_not_moved": "2.37 Å", "nearest_O_when_it_is_on_its_lattice_site": "2 at 1.85 Å"}, "size_correction_in_the_barrier_eV": 0.01, "by_the_learned_potential_alone": {"barrier_eV": 0.88, "energies_along_the_limiting_hop_without_size_correction_eV": [0.0, 0.25, 0.71, 0.87, 0.72, 0.26, 0.0], "limiting_hop_bows_by_Å": 0.0}}, "structure": {"cell": {"a": 2.966, "c": 17.148}, "sites": [["Cu", "3a", 0, 0, 0], ["Ga", "3b", 0, 0, 0.5], ["O", "6c", 0, 0, 0.1079]], "relaxed_in": "r²SCAN", "starting_structure": "a calculated one from the Materials Project"}, "ground_state": {"method": "r²SCAN", "program": "dft", "energy_above_hull_meV_per_atom": 0, "magnetic_order": "none"}, "notes_on_the_results": {"notes": ["For the vacancy, DFT's energy is that of a structure which the potential relaxed and DFT didn't, since DFT's forces on it were already small.", "On the potential's vacancy and saddle, r²SCAN found forces of 0.08 eV/Å (rms). Relaxing the saddle in r²SCAN moved atoms by up to 0.04 Å. That took 1 step for the saddle.", "No barrier is given for all three directions, since the search in the learned potential failed to reach the saddle of a hop that may decide the barrier, and a second search, in PET-OMat, gave no sound path either.", "In the supercell the potential has 0.87 eV for the saddle that limits its own easiest path, and on the same structures, with no atom moved, a second potential, PET-OMat, has 0.75 eV.", "The search follows a limited number of forms and hops, and can miss a lower path. Of 2 candidate hops, 1 was followed to a saddle."]}, "run_times": {"this_property": ["The learned potential PET-MAD, relaxations and nudged elastic bands for a vacancy's hops (63 atoms, at least 1 path, minima and saddles relaxed again with 255 atoms): 4.7 min on 16 vCPUs (Intel Xeon).", "The learned potential PET-MAD, finite-difference Hessian to precondition DFT's steps, 2 runs (63 atoms): 57 to 62 s each on 4 vCPUs (AMD EPYC).", "r²SCAN single point, 3 runs (63 atoms, 1 k-point, charged cell): 33 to 40 s each on 4 vCPUs (AMD EPYC), summing to 1.8 min.", "Together these used 90 vCPU-minutes."]}}